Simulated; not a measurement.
{"formula": "Ca3CmTi4O12", "space_group": "Pm", "property": "electric field gradients and quadrupole couplings", "method": {"name": "r²SCAN+U (U = 1.4 eV on Ti)", "program": "dft", "known_error": "In our tests on 74 crystals, none a known magnet or with a U, 83 quadrupole couplings lay typically 10% from the measured ones, but small ones can be far off, and in four salts with nearly degenerate d orbitals Fe's Mössbauer splittings were mostly 1.6 to 3 times too large."}, "notes": ["The gradients are for atoms at rest. Vzz is the tensor's principal value of largest size. A coupling is the size of eQVzz/h, for the isotope's tabulated quadrupole moment Q (Stone, IAEA, INDC(NDS)-0833, 2021). A site's number counts its element's sites in the structure's order.", "Spin–orbit coupling is left out, which can move the gradients at and beside Cm. In our tests it moved some heavy elements' by next to nothing, and Bi's in Bi₂Se₃ by over half.", "The gradients are those of the magnetic state, whose order, uneven filling of the orbitals or slight distortion can give a site a gradient or an asymmetry that the structure's symmetry forbids. Where it makes a site's atoms differ, the largest is given. An NQR line leaves out the hyperfine field of that order, which would split it.", "The remaining notes are on the crystal's structure and ground state.", "Nearly all the compounds of Cm from which the hull is built are copies of like elements' compounds, so a missing competing phase is likelier than usual.", "r²SCAN+U can choose the wrong magnetic order, or give one to a crystal that really has none."], "caution": "Some of these results are doubtful; see the notes after them.", "values": {"sites": {"Ca1": {"Vzz_1e21_V_per_m2": -1.81, "asymmetry": 0.37, "isotope": "43Ca", "quadrupole_coupling_size_MHz": 1.79, "highest_NQR_line_MHz": 0.378}, "Ca2": {"Vzz_1e21_V_per_m2": -2.49, "asymmetry": 0.24, "isotope": "43Ca", "quadrupole_coupling_size_MHz": 2.45, "highest_NQR_line_MHz": 0.523}, "Ca3": {"Vzz_1e21_V_per_m2": -2.35, "asymmetry": 0.32, "isotope": "43Ca", "quadrupole_coupling_size_MHz": 2.32, "highest_NQR_line_MHz": 0.491}, "Cm": {"Vzz_1e21_V_per_m2": null}, "Ti1": {"Vzz_1e21_V_per_m2": 0.88, "asymmetry": 0.77, "Vzz_axis": "at 57° to its shortest bond (to O)", "isotope": "49Ti", "quadrupole_coupling_size_MHz": 5.27, "highest_NQR_line_MHz": 1.06}, "Ti2": {"Vzz_1e21_V_per_m2": -1.96, "asymmetry": 0.27, "Vzz_axis": "at 42° to its shortest bond (to O)", "isotope": "49Ti", "quadrupole_coupling_size_MHz": 11.7, "highest_NQR_line_MHz": 2.49}, "O1": {"Vzz_1e21_V_per_m2": 1.56, "asymmetry": 0.58, "isotope": "17O", "quadrupole_coupling_size_MHz": 0.969, "highest_NQR_line_MHz": 0.275}, "O2": {"Vzz_1e21_V_per_m2": 1.38, "asymmetry": 0.33, "isotope": "17O", "quadrupole_coupling_size_MHz": 0.852, "highest_NQR_line_MHz": 0.25}, "O3": {"Vzz_1e21_V_per_m2": -1.75, "asymmetry": 0.48, "isotope": "17O", "quadrupole_coupling_size_MHz": 1.09, "highest_NQR_line_MHz": 0.313}, "O4": {"Vzz_1e21_V_per_m2": 1.53, "asymmetry": 0.99, "isotope": "17O", "quadrupole_coupling_size_MHz": 0.944, "highest_NQR_line_MHz": 0.25}, "O5": {"Vzz_1e21_V_per_m2": -1.99, "asymmetry": 0.32, "isotope": "17O", "quadrupole_coupling_size_MHz": 1.23, "highest_NQR_line_MHz": 0.363}, "O6": {"Vzz_1e21_V_per_m2": 1.47, "asymmetry": 0.83, "isotope": "17O", "quadrupole_coupling_size_MHz": 0.913, "highest_NQR_line_MHz": 0.248}, "O7": {"Vzz_1e21_V_per_m2": -2.24, "asymmetry": 0.31, "isotope": "17O", "quadrupole_coupling_size_MHz": 1.38, "highest_NQR_line_MHz": 0.408}, "O8": {"Vzz_1e21_V_per_m2": 1.49, "asymmetry": 0.53, "isotope": "17O", "quadrupole_coupling_size_MHz": 0.923, "highest_NQR_line_MHz": 0.264}}}, "structure": {"cell": {"a": 5.395, "b": 7.682, "c": 5.493, "beta": 90.15}, "sites": [["Ca", "1a", 0, 0, 0], ["Ca", "1a", 0.4831, 0, 0.5015], ["Ca", "1b", 0.5025, 0.5, 0.5909], ["Cm", "1b", 0.9814, 0.5, 0.0952], ["Ti", "2c", 0.4899, 0.2462, 0.0444], ["Ti", "2c", 0.9936, 0.2467, 0.547], ["O", "1a", 0.5712, 0, 0.0697], ["O", "1a", 0.9115, 0, 0.5645], ["O", "1b", 0.0729, 0.5, 0.5296], ["O", "1b", 0.4117, 0.5, 0.0225], ["O", "2c", 0.1977, 0.2111, 0.2514], ["O", "2c", 0.2857, 0.2069, 0.7542], ["O", "2c", 0.7026, 0.296, 0.3329], ["O", "2c", 0.7856, 0.2912, 0.8377]], "relaxed_in": "r²SCAN+U (U = 1.4 eV on Ti)", "starting_structure": "a guess, made by putting other elements into another crystal's structure, with its cell estimated from like compounds, by learned potentials and a fit to DFT's volumes"}, "ground_state": {"method": "r²SCAN+U", "program": "dft", "energy_above_hull_meV_per_atom": 0, "magnetic_order": "ferromagnetic"}, "notes_on_the_results": {"notes": ["In 10²¹ V/m², Vzz comes out as −20.7 (asymmetry 0.66) at Cm. That isn't given as a value, since the f shell may be partly filled, and this calculation can't be relied on for which of its orbitals are filled.", "At Ti1, a coarser mesh of k-points changes the gradient by 7%.", "At Ca1, Ca2, Ca3, O1, O2, O3, O4, O5, O6, O7 and O8, a coarser mesh of k-points may change the gradient by up to a quarter, or by 0.04 × 10²¹ V/m² where it is small.", "Where the asymmetry is near 1, Vzz's sign and axis say little.", "The remaining notes are on the crystal's structure and ground state.", "The electrons with a U may settle in several states, and this is the lowest that a search found in this cell.", "The ground state's Fermi level lies about 0.6 eV above a gap of about 2.1 eV, with 1 electron between them for every 20 atoms.", "The crystal comes out as a metal with its U, which suits insulators: a U favours moments, and an order of charges or orbitals that would open a gap can be missed."]}, "run_times": {"this_property": ["r²SCAN+U single point with electric field gradients, 2 runs (20 atoms, spin-polarised): 3.7 min (392 k-points) and 6.7 min (840 k-points) on 16 vCPUs (Intel Xeon)."]}}